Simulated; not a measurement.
{"formula": "Rb3PdO2", "space_group": "Pnnm", "property": "orbital make-up of the electronic states", "method": {"name": "r²SCAN+rVV10, with Löwdin's projections of the states", "program": "our DFT code", "known_error": "In our tests on 61 crystals, our DFT code and VASP agreed within 0.05 eV on a centre and 1 point on a share nine times in ten, but another choice of orbitals often changes a share by 10 to 60% of itself, and typically moves a centre by 0.1 eV, or by 0.3 for an early metal's d and 0.7 for a metal's p."}, "notes": ["Our DFT code projects the states on free atoms' orbitals, made orthogonal by Löwdin's method, and our own script averages over energy, so counts and shares are approximate.", "The remaining notes are on the crystal's structure and ground state.", "Without a U, the gap in r²SCAN+rVV10 of a compound with moments on an open d shell can be several times too narrow.", "r²SCAN+rVV10 can choose the wrong magnetic order, or give one to a crystal that really has none."], "structure": {"cell": {"a": 6.022, "b": 10.85, "c": 4.49}, "sites": [["Rb", "2a", 0, 0, 0], ["Rb", "4g", 0.391, 0.2362, 0], ["Pd", "2c", 0, 0.5, 0], ["O", "4g", 0.2509, 0.6126, 0]], "relaxed_in": "r²SCAN+rVV10", "starting_structure": "a calculated one from the Alexandria database"}, "values": {"filled_shells": null, "shares_of_the_band_edges_percent": null}, "ground_state": {"method": "r²SCAN+rVV10", "program": "our DFT code", "energy_above_hull_meV_per_atom": 55, "magnetic_order": "antiferromagnetic"}, "notes_on_the_results": {"notes": ["A run for this analysis departs from the ground state's: the bands overlap by at least 0.07 eV where they had a gap of 0.29, though this report still divides filled states from empty ones at the valence-band top. So one of the two isn't converged, or they are in different states. For that reason its figures, which follow, don't count as the crystal's values. Filled states per atom, of the shells that this analysis covers, with their centre, and in brackets their mean energies around the 10% and the 90% mark: Rb 4p, 5.9 electrons at −11.92 eV (−12.47 to −11.51); Pd 4d, 9.0 electrons at −2.48 eV (−4.55 to −0.62); O 2p, 5.2 electrons at −2.80 eV (−4.76 to −0.72). Energies are from the valence-band top, and states are counted down to −12 eV, or −17 for Rb 4p. A shell may have gaps between its marks, and a little weight in a distant band can pull either one far out.", "A run for this analysis departs from the ground state's: the bands overlap by at least 0.07 eV where they had a gap of 0.29, though this report still divides filled states from empty ones at the valence-band top. So one of the two isn't converged, or they are in different states. For that reason its figures, which follow, don't count as the crystal's values. States within 0.3 eV of the valence-band top: 48% Pd 4d, 46% O 2p and 6% in other orbitals. The highest filled state itself is 48% O 2p, 47% Pd 4d and 6% in other orbitals. States within 0.3 eV of the conduction-band bottom: 49% O 2p, 47% Pd 4d and 5% in other orbitals. The lowest empty state itself is 47% Pd 4d, 47% O 2p and 6% in other orbitals. The analysis covers only Pd 4d and O 2p, so any other shell, such as the s of Rb and Pd, counts among the other orbitals, however large its part."]}, "run_times": {"this_property": ["Our DFT code, r²SCAN+rVV10 single point with density of states, 2 runs (24 atoms, 320-point k-mesh for the density of states, spin-polarised): 62 s (48 k-points) and 3.9 min (144 k-points) on 16 vCPUs."]}}